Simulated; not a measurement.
{"formula": "PuCl4", "space_group": "Cmmm", "property": "magnetic ordering temperature, exchange couplings and magnons", "method": {"name": "r²SCAN+rVV10 fit to collinear orders' energies, with a classical Monte Carlo", "program": "The DFT code and UppASD 6.0.2", "known_error": "Our tests had too few crystals with such spins to give its error."}, "notes": ["These values belong to the calculated collinear order, which may well not be the real one, and another order would have others.", "The couplings are from the energies of collinear orders, with the relaxed crystal held. 16 runs were made, in cells of up to 20 atoms. The k-meshes have 16 to 36 points.", "The Curie–Weiss temperature is much rougher than an ordering temperature, and can have the wrong sign where couplings compete.", "With the same couplings, quantum spins S would have mean-field and Curie–Weiss temperatures (S + 1)/S times as large as these classical ones.", "The remaining notes are on the crystal's structure and ground state.", "A partly filled 5f shell has several states in r²SCAN, and a calculation can end in one that is up to 0.1 eV per atom above the lowest, with another gap and another ranking of the magnetic orders.", "r²SCAN puts the filled 5f levels of plutonium too high and the empty ones too low, so the real gap may be much wider than r²SCAN's, as it was by 1.5 to 2 eV in our tests of three dioxides.", "r²SCAN+rVV10 can choose the wrong magnetic order, or give one to a crystal that really has none."], "caution": "Some of these results are doubtful; see the notes after them.", "values": {"curie_temperature_K": null}, "structure": {"cell": {"a": 8.68, "b": 7.87, "c": 4.172}, "sites": [["Pu", "2a", 0, 0, 0], ["Cl", "4g", 0.2877, 0, 0], ["Cl", "4j", 0, 0.2142, 0.5]], "relaxed_in": "r²SCAN+rVV10", "starting_structure": "a calculated one from the Open Quantum Materials Database"}, "ground_state": {"method": "r²SCAN+rVV10", "program": "dft", "energy_above_hull_meV_per_atom": 65, "magnetic_order": "ferromagnetic", "kind_of_order_is_decided_in_this_method": false}, "notes_on_the_results": {"notes": ["Because of the f moments of Pu, none of the figures below is given as a value.", "They are fitted to E = −Σ J e·e over pairs of unit vectors, so a positive J favours parallel spins. There are 5 couplings, out to 8.3 Å, which take in those of longer bonds. Of the couplings, 1 is too small to tell from none, and taken as none. The fit misses the energies by 0.04 meV per spin, where those energies span 2.2 meV per spin. So large a misfit could hide weak couplings that matter, so the results are rough. The spins are Pu 4.0 μB, by the orders' net moments. Spin–orbit coupling is left out, and the functional describes the f moments of Pu badly, so what follows may be far from the truth.", "The chief couplings in meV, each with the first atom's number of such neighbours: Pu–Pu +0.90 (2 at 4.17 Å), +0.05 (4 at 5.86 Å), +0.05 (8 at 7.19 Å), +0.06 (2 at 7.87 Å).", "All of one atom's couplings add up to: Pu +2.47 meV.", "In the model this order is stable against every small turn, so no spiral, canting or other order lies lower.", "In a classical Monte Carlo (UppASD) it orders at 5.9 K, against 9.6 K in mean field. The Curie–Weiss temperature is +9.6 K for these classical spins.", "Magnons, by UppASD's linear spin-wave theory without anisotropy: their band is 2.2 meV wide, and the stiffness D of ħω = Dq² is 4.6 meV Å², the geometric mean of three principal values that run from 2.6 to 9.4. That is an exchange stiffness A of 0.05 pJ/m.", "The remaining notes are on the crystal's structure and ground state.", "The crystal lies 65 meV per atom above another structure of this formula, one built by analogy with a form of ThCl₄, in space group C2/c.", "The ground state's moments on plutonium are the spins alone, without the orbital moments that spin–orbit coupling brings. The real moments on plutonium, and their order, may be quite different, or they may vanish.", "The magnetic order is undecided, since the lowest states are too close to rank with confidence.", "The gap depends on the order: in r²SCAN+rVV10 and on the same k-points, another state, with opposed spins and no net moment, has a gap that is 0.13 eV wider."]}, "run_times": {"this_property": ["r²SCAN+rVV10 single point, 14 runs (spin-polarised): from 40 s (10 atoms, 32 k-points) to 2.3 min (20 atoms, 16 k-points) on 4 vCPUs (Intel Xeon), summing to 15 min.", "r²SCAN+rVV10 single point, 2 runs (20 atoms, 18 k-points, spin-polarised): 22 to 50 s each on 16 vCPUs (Intel Xeon).", "UppASD, classical Heisenberg Monte Carlo temperature scan with the model's ground state and spin waves (1 spin and 8 couplings per cell, supercells of some thousands of spins): 17 s on 16 vCPUs (AMD EPYC).", "Together these used 85 vCPU-minutes."]}}